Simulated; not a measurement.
{"formula": "ThAm2O6", "space_group": "P-3m1", "property": "Bader charges", "method": {"name": "r²SCAN, with Bader's analysis of the density", "program": "our DFT code", "known_error": "In our tests on over 100 crystals, our DFT code's and VASP's mean charges of an element differed by 0.01 e in the median, and by about 0.3 e at most, in perchlorates, where our DFT code's match a calculation with all the electrons."}, "notes": ["Sites are numbered by element in the order of the structure's list, and are given only where an element's atoms differ by 0.05 e or more.", "A Bader charge is not an oxidation state: in a salt it's usually smaller, and in an alloy it also counts how the atoms share the space.", "Our own script averages the atoms' charges, and gives any maximum of the density on a bond between two like atoms of a non-metal or metalloid to those atoms.", "Electrons between the atoms, as in an electride, count as an atom's unless the density has a maximum there.", "The values leave out spin–orbit coupling.", "The remaining notes are on the crystal's structure and ground state.", "Nearly all the compounds of Am from which the hull is built are copies of like elements' compounds, so a missing competing phase is likelier than usual.", "A partly filled 5f shell has several states in r²SCAN, and a calculation can end in one that is up to 0.1 eV per atom above the lowest, with another gap and another ranking of the magnetic orders. In our tests against measurement, r²SCAN bound trivalent americium too weakly, by about 0.8 eV for each Am atom, and tetravalent by 0.4. So it can make americium divalent where it really isn't.", "r²SCAN can give a metal moments that are too large, or that the real one lacks, and can choose the wrong order."], "caution": "The crystal's structure or ground state is in some doubt; see the notes after the results.", "values": {"mean_charges_e": {"Th": 2.77, "Am": 2.35, "O": -1.25}, "charges_of_unlike_sites_e": {"O1": -1.23, "O2": -1.34, "O3": -1.16}, "mean_basin_volumes_Å3": {"Th": 16.8, "Am": 15.3, "O": 12.5}}, "structure": {"cell": {"a": 3.859, "c": 9.482}, "sites": [["Th", "1a", 0, 0, 0], ["Am", "2d", "1/3", "2/3", 0.3381], ["O", "2c", 0, 0, 0.259], ["O", "2d", "1/3", "2/3", 0.0887], ["O", "2d", "1/3", "2/3", 0.581]], "relaxed_in": "r²SCAN", "starting_structure": "a guess, made by putting other elements into another crystal's structure, with its cell estimated from like compounds, by learned potentials and a fit to DFT's volumes"}, "ground_state": {"method": "r²SCAN", "program": "our DFT code", "energy_above_hull_meV_per_atom": 27, "magnetic_order": "ferromagnetic", "kind_of_order_is_decided_in_this_method": false}, "notes_on_the_results": {"notes": ["The remaining notes are on the crystal's structure and ground state.", "The ground state's moments on americium are the spins alone, without the orbital moments that spin–orbit coupling brings. The real moments on americium, and their order, may be quite different, or they may vanish.", "The magnetic order is undecided, since the lowest states are too close to rank with confidence.", "r²SCAN puts the filled 5f levels of americium too high and the empty ones too low, which can close a gap, and then makes its magnetic order unreliable. Such salts are usually insulators, so the real crystal may well have a gap.", "Spin–orbit coupling takes the ground state's density of states at the Fermi level from 0.57 to 0.68 per eV per atom."]}, "run_times": {"this_property": ["Our DFT code, r²SCAN single point with Bader charges (9 atoms, 1,536 k-points, spin-polarised): 29 s on 16 vCPUs (Intel Xeon)."]}}